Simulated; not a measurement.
{"formula": "CoSbS3", "space_group": "Pnma", "property": "lattice thermal conductivity", "of": {"temperature_K": 600}, "method": {"name": "the phonons' Boltzmann equation with three-phonon, four-phonon and isotope scattering, and wave-like tunnelling between branches, on forces from r²SCAN", "program": "The DFT code, phono3py 4.13 and FourPhonon 1.3, with our own scripts for the force constants", "known_error": "In our test of r²SCAN near 300 K on 7 crystals with such strongly damped phonons, it was typically a factor of 1.4 from the measured value, and mostly too low."}, "notes": ["The crystal is taken as perfectly ordered, and any mixing of its elements on one kind of site, as in a solid solution, would usually lower the conductivity, and greatly if their masses differ widely.", "The conductivity is a mean over directions, for the perfect lattice as it is at 0 K, whether or not that survives to this temperature.", "The force constants were fitted to the forces in 70 randomly displaced supercells, with Born charges found by perturbation theory with r²SCAN.", "The strongest bonds set the cubic forces' share, which says little of a loosely held atom.", "The carriers' medians are weighted by the heat that each mode carries, and that of the free path needn't be the product of the other two. These medians follow whichever modes still carry the heat, so more scattering can raise them.", "The carriers' speed along a direction is only its part that way, and the figures that name no direction are of the mean.", "Branches are counted from the lowest at each wavevector.", "The phonons' mesh has 375 wavevectors, and a listed mode's share of the heat is that of all its equivalent wavevectors together. The modes nearest Γ also stand for the longer waves that the mesh misses, so their shares, and those of the lowest frequencies, depend on the mesh. The four-phonon rates are sampled at random, so the lifetime and share of a mode that is scattered mostly that way can be far off.", "Tunnelling between branches is in the conductivity, and is left out of the shares of the heat and of the medians.", "An element's sites are numbered in the order in which the structure lists them.", "Wavevectors q are in the reciprocal axes of the conventional cell.", "The values leave out spin–orbit coupling."], "caution": "Some of these results are doubtful; see the notes after them.", "values": {"conductivity_W_per_m_K": 1.7, "conductivity_by_axis_W_per_m_K": {"a": 0.85, "b": 3.7, "c": 0.62}, "isotopically_pure_conductivity_W_per_m_K": 1.7, "conductivity_in_100_nm_grains_W_per_m_K": 1.5, "conductivity_by_axis_within_one_100_nm_grain_W_per_m_K": {"a": 0.73, "b": 3.4, "c": 0.53}, "frequency_below_which_heat_is_carried_in_100_nm_grains_cm-1": {"50%": 105, "90%": 195}, "percent_of_heat_by_the_lowest_three_branches_in_100_nm_grains": 22, "lattice_thermal_diffusivity_mm2_per_s": 0.82, "isochoric_heat_capacity_MJ_per_m3_K": 2.13, "heat_carriers": {"median_free_path_nm": 5.2, "median_speed_km_per_s": 2.3, "median_lifetime_ps": 2.4, "percent_of_heat_capacity_that_carries_half_the_heat": 3.1}, "heat_carriers_along_the_best_direction": {"median_speed_km_per_s": 2.3, "median_lifetime_ps": 2.2, "percent_of_heat_capacity_that_carries_half_the_heat": 3.3}, "heat_carriers_along_the_worst_direction": {"median_speed_km_per_s": 1.4, "median_lifetime_ps": 6.3, "percent_of_heat_capacity_that_carries_half_the_heat": 0.21}, "frequency_below_which_heat_is_carried_cm-1": {"50%": 93, "90%": 190}, "percent_of_heat_by_frequency_cm-1": {"0 to 25": 8, "25 to 50": 24, "50 to 75": 12, "75 to 100": 10, "100 to 125": 10, "125 to 150": 10, "150 to 175": 13, "175 to 200": 6, "200 to 225": 2, "225 to 250": 2, "over 250": 4}, "percent_of_heat_by_branch": {"1": 7, "2": 10, "3": 12, "4": 4, "5": 3, "6": 2, "7 to 60": 61}, "modes_that_carry_the_most_heat": [{"branch": 3, "at": "q = (0, 1/15, 1/5)", "equivalent_wavevectors": 4, "frequency_cm-1": 39, "speed_km_per_s": 5.1, "lifetime_ps": 14, "percent_of_heat": 4.2}, {"branch": 3, "at": "q = (0, 1/15, 0)", "equivalent_wavevectors": 2, "frequency_cm-1": 36, "speed_km_per_s": 5.5, "lifetime_ps": 19, "percent_of_heat": 3.9}, {"branch": 4, "at": "q = (1/5, 1/15, 1/5)", "equivalent_wavevectors": 8, "frequency_cm-1": 51, "speed_km_per_s": 3.6, "lifetime_ps": 4.8, "percent_of_heat": 1.4}, {"branch": 2, "at": "q = (1/5, 1/15, 0)", "equivalent_wavevectors": 4, "frequency_cm-1": 25, "speed_km_per_s": 2.4, "lifetime_ps": 19, "percent_of_heat": 1.4}, {"branch": 2, "at": "q = (1/5, 0, 1/5)", "equivalent_wavevectors": 4, "frequency_cm-1": 28, "speed_km_per_s": 2.8, "lifetime_ps": 13, "percent_of_heat": 1.4}, {"branch": 1, "at": "q = (1/5, 0, 0)", "equivalent_wavevectors": 2, "frequency_cm-1": 21, "speed_km_per_s": 2.5, "lifetime_ps": 23, "percent_of_heat": 1.3}, {"branch": 2, "at": "q = (1/5, 1/15, 1/5)", "equivalent_wavevectors": 8, "frequency_cm-1": 31, "speed_km_per_s": 2.4, "lifetime_ps": 9.4, "percent_of_heat": 1.3}, {"branch": 1, "at": "q = (0, 0, 1/5)", "equivalent_wavevectors": 2, "frequency_cm-1": 13, "speed_km_per_s": 2.3, "lifetime_ps": 43, "percent_of_heat": 1.2}], "heat_capacity_weighted_anharmonic_linewidth_percent_of_frequency": 4.3, "that_linewidth_without_four_phonon_scattering_percent": 2.8, "cubic_forces_at_classical_thermal_displacements_percent_of_harmonic": 23, "four_phonon_percent_of_heat_carrying_phonons_scattering": 20, "tunnelling_percent_of_conductivity": 14}, "structure": {"cell": {"a": 8.502, "b": 3.537, "c": 12.551}, "sites": [["Co", "4c", 0.1565, 0.25, 0.0463], ["Sb", "4c", 0.0191, 0.25, 0.6653], ["S", "4c", 0.1831, 0.25, 0.4925], ["S", "4c", 0.2813, 0.25, 0.2067], ["S", "4c", 0.4991, 0.25, 0.5969]], "relaxed_in": "r²SCAN", "starting_structure": "a calculated one from the Alexandria database"}, "ground_state": {"method": "r²SCAN", "program": "dft", "energy_above_hull_meV_per_atom": 36, "magnetic_order": "none"}, "notes_on_the_results": {"notes": ["The conductivity would be 30% higher without four-phonon scattering, and 1% higher in the relaxation-time approximation.", "Our own correction for the longest sound waves, which phono3py's mesh samples poorly, gives 8% of the conductivity.", "The grains' walls are taken to scatter every phonon. The conductivity in grains includes 0.24 W/(m K) of tunnelling, which was calculated again with the walls' scattering added to the modes' widths. The values by axis within one grain include tunnelling.", "Tunnelling isn't calculated again for the mean values without four-phonon scattering and with one isotope of each element, but is held at 0.24 W/(m K).", "By the fitted force constants, the lowest optical mode at Γ is 49 cm⁻¹, moving the atoms mostly along b, with 50% of its kinetic energy on Sb, 30% on S (11% on S2 and 10% on S1) and 20% on Co; and the lowest mode of the waves that double the cell, at q = (0, 0, 1/2), is 30 cm⁻¹, moving the atoms mostly along b, with 48% of its kinetic energy on Sb, 32% on S (11% on S2 and 11% on S1) and 20% on Co. Under 40 cm⁻¹ the fit can be off by tens of cm⁻¹, and can hide a weak instability. A mode can be low because its atoms are heavy, so these shares needn't show which atom is held most loosely.", "At 600 K its phonons are strongly damped. Heat then also shifts their frequencies, which is left out, and can change the value by a third or more.", "A separate calculation of its harmonic spectrum, by frozen waves, found no imaginary mode at its own wavevectors.", "The remaining notes are on the crystal's structure and ground state.", "In r²SCAN, a gap as narrow as this crystal's is often half the real one, or less."]}, "run_times": {"this_property": ["Drawing of randomly displaced supercells: 2 s on 4 vCPUs (AMD EPYC).", "r²SCAN single point, 74 runs: from 13 s (60 atoms, 14 k-points) to 2.6 min (100 atoms, 24 k-points) on 16 vCPUs, summing to 67 min.", "r²SCAN DFPT permittivity and Born charges with their ground state (20 atoms, 60 k-points, further k-points of its own for the field's response): 1.9 min on 16 vCPUs (Intel Xeon).", "phono3py and FourPhonon, phonon Boltzmann transport with three-phonon scattering and randomly sampled four-phonon processes, after a fit of force constants to given forces (20 atoms, 375 three-phonon q-points): 3.4 min on 16 vCPUs (Intel Xeon).", "Together these used 19 vCPU-hours."]}}